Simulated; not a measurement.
{"formula": "KZnInBr4", "space_group": "P2_1/m", "property": "band gap", "method": {"name": "HSE06, without phonons or spin–orbit coupling, but for the values that name the coupling", "program": "dft", "known_error": "In our tests on 31 oxides and halides of Zn, Cd, Ga, In, Ge, Sn or Sb, HSE06's gap was nearly always narrower than the measured one, by 0.55 eV on average."}, "notes": ["HSE06's band edges were sought on its k-mesh, at points where the ground state's bands lie at or near their edges, and where its own levels pointed to a narrower gap. So a place that symmetry doesn't fix is usually taken from those bands, and is only rough.", "Coordinates of k are in the reciprocal axes of the conventional cell."], "values": {"band_gap_eV": 3.99, "gap_type": "indirect", "valence_top_at": "near k = (0, 0.43, 0.49)", "conduction_bottom_at": "zone-boundary point k = (0, 0, 0.5)", "least_direct_gap_eV": 4.23, "least_direct_gap_at": "zone-boundary point k = (0, 0, 0.5)", "band_gap_with_spin_orbit_eV": 3.96}, "structure": {"cell": {"a": 7.052, "b": 7.293, "c": 9.136, "beta": 109.16}, "sites": [["K", "2e", 0.2091, 0.25, 0.0432], ["Zn", "2e", 0.7888, 0.25, 0.2118], ["In", "2e", 0.2747, 0.25, 0.5735], ["Br", "2e", 0.5777, 0.25, 0.3684], ["Br", "2e", 0.617, 0.25, 0.9371], ["Br", "4f", -0.0188, 0.0059, 0.7254]], "relaxed_in": "r²SCAN+rVV10", "starting_structure": "a calculated one from the Alexandria database"}, "ground_state": {"method": "r²SCAN+rVV10", "program": "dft", "energy_above_hull_meV_per_atom": 9, "band_gap_eV": 3.5, "magnetic_order": "none"}, "notes_on_the_results": {"notes": ["The gap with spin–orbit coupling is HSE06's, less the 0.03 eV that the coupling takes from the gap in r²SCAN on this structure."]}, "run_times": {"this_property": ["HSE06 single point with band energies (14 atoms, 18 k-points, bands at 9 k-points): 18 s on 16 vCPUs (Intel Xeon).", "r²SCAN single point (14 atoms, 24 k-points): 13 s on 4 vCPUs (Intel Xeon).", "r²SCAN single point (14 atoms, 90 k-points): 9 s on 16 vCPUs (Intel Xeon).", "r²SCAN single point with band energies, 3 runs (14 atoms, 24 k-points): from 5 s (bands at 36 k-points) to 16 s (bands at 75 k-points) on 16 vCPUs (Intel Xeon), summing to 27 s.", "r²SCAN single point with band energies (14 atoms, 24 k-points, bands at 15 k-points): 18 s on 4 vCPUs (Intel Xeon).", "r²SCAN+SOC single point with band energies (14 atoms, 24 k-points, with a search for the band edges over many further k-points): 21 s on 16 vCPUs (Intel Xeon).", "Together these used 22 vCPU-minutes.", "Of these, the runs added for a study of the band edges with spin–orbit coupling (methods run: r²SCAN, r²SCAN+SOC) used 17 vCPU-minutes.", "A calculation may also rest on runs that weren't added for it."]}}